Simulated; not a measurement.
{"formula": "Rh3AgZn4", "space_group": "P4/mmm", "property": "plasma frequency and Fermi velocity", "method": {"name": "r²SCAN", "program": "The DFT code and BoltzTraP2 26.3.1", "known_error": "In our tests on 28 metals, its plasma frequencies missed the measured ones by 13% in the median and were mostly too high, most of all in the magnets Fe and FeSn, at 1.7 and 2.6 times the measured."}, "notes": ["BoltzTraP2 interpolated the bands from 180 irreducible k-points. The sums over the Fermi surface are at 300 K, without spin–orbit coupling. The plasma frequency is Drude's, unscreened. All electrons are taken to have one mean free path λ, which isn't calculated. Correlations that make electrons heavier are left out."], "caution": "The crystal's structure or ground state is in some doubt; see the notes after the results.", "values": {"plasma_frequency_eV": 5.38, "rms_fermi_velocity_1e5_m_per_s": 6.6, "resistivity_times_mean_free_path_1e-16_ohm_m2": 12.2, "lowest_plasma_frequency_eV": 4.36, "highest_plasma_frequency_eV": 5.83, "resistivity_times_mean_free_path_along_best_axis_1e-16_ohm_m2": 10.0, "resistivity_times_mean_free_path_along_worst_axis_1e-16_ohm_m2": 21.5}, "structure": {"cell": {"a": 3.042, "c": 11.955}, "sites": [["Rh", "1a", 0, 0, 0], ["Rh", "2g", 0, 0, 0.2456], ["Ag", "1b", 0, 0, 0.5], ["Zn", "2h", 0.5, 0.5, 0.1206], ["Zn", "2h", 0.5, 0.5, 0.3582]], "relaxed_in": "r²SCAN", "starting_structure": "a calculated one from the Alexandria database"}, "ground_state": {"method": "r²SCAN", "program": "dft", "energy_above_hull_meV_per_atom": 26, "magnetic_order": "none"}, "notes_on_the_results": {"notes": ["The plasma frequency is 5.83 eV in the ab plane and 4.36 along c, with a root mean square of 5.38. On their own k-mesh, these sums have 0.35 states per eV and atom at the Fermi level.", "The resistivity times λ is 10.0 × 10⁻¹⁶ Ω m² in the ab plane and 21.5 along c, with a harmonic mean of 12.2.", "The remaining notes are on the crystal's structure and ground state.", "The crystal lies 26 meV per atom above another structure of this formula, one built by analogy with a form of MgRh₃Zn₄, in space group P4/mmm too but with its atoms arranged differently."]}, "run_times": {"this_property": ["r²SCAN single point with band energies, 2 runs (8 atoms, 392 k-points): 18 s (bands at 84 k-points) and 25 s (bands at 180 k-points) on 4 vCPUs (AMD EPYC).", "r²SCAN single point with band energies (8 atoms, 392 k-points, bands at 320 k-points): 11 s on 16 vCPUs (AMD EPYC).", "BoltzTraP2, band interpolation and Boltzmann transport, 2 runs (8 atoms, 9 bands): 11 s (180 irreducible k-points) and 12 s (84 irreducible k-points) on 4 vCPUs (Intel Xeon).", "Together these used 7.3 vCPU-minutes."]}}